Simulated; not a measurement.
{"formula": "MgCuSb", "space_group": "F-43m", "property": "surface energy and work function", "of": {"face": "(1 0 0)", "termination": "half a plane of Cu, with MgSb at 1.55 Å beneath it as cut"}, "method": {"name": "r²SCAN on a slab", "program": "dft", "known_error": "In our r²SCAN tests, work functions were 0.2 eV too low on average and up to 0.7 (37 faces of 16 crystals), and five elements' mean surface energies within 21% of measurement; compounds' are untested."}, "notes": ["The surface stress is rough: in our test on one face of a metal, it went from 0.8 to 1.9 N/m with the mesh and the thickness.", "The cut leaves half of one plane on each side, and a face that ends in a whole plane can have very different values.", "The cut breaks 10.5 Cu–Sb (2.68 Å), 10.5 Mg–Cu (2.68 Å) and 10.5 Mg–Sb (3.09 Å) bonds per nm², for the two new faces together.", "The slab is bare and stoichiometric. A learned potential (PET-OMat) chose its cut and starting positions, from which r²SCAN relaxed it. A reconstruction may have been missed, and no other thickness was tried.", "The values leave out spin–orbit coupling."], "values": {"surface_energy_J_per_m2": 0.89, "work_function_eV": 4.0, "tensile_surface_stress_averaged_over_directions_N_per_m": -0.2, "outer_atoms_move_out_from_slab_middle_A": {"Cu": -0.56}}, "structure": {"cell": {"a": 6.186}, "sites": [["Mg", "4a", 0, 0, 0], ["Cu", "4c", 0.25, 0.25, 0.25], ["Sb", "4b", 0.5, 0.5, 0.5]], "relaxed_in": "r²SCAN", "starting_structure": "a measured one from the Crystallography Open Database", "slab": {"atoms": 30, "thickness_A": 15.5, "surface_cell": {"a": 6.19, "b": 6.19, "gamma": 90.0}}}, "ground_state": {"method": "r²SCAN", "program": "dft", "energy_above_hull_meV_per_atom": 0, "magnetic_order": "none"}, "run_times": {"this_property": ["The learned potential PET-OMat, first guess at the structure, which DFT may not use (3 atoms): 11 s on 4 vCPUs (AMD EPYC).", "The learned potential PET-OMat, screening and relaxations of candidate slabs, 3 runs (at most 112 atoms): from 21 s (1 face) to 81 s (7 faces) on 16 vCPUs (Intel Xeon), summing to 2.2 min.", "r²SCAN relaxation in a fixed cell, 4 runs (cell with vacuum): from 14 s (12 atoms, 81 k-points, 4 steps) to 55 s (24 atoms, 45 k-points, 5 steps) on 16 vCPUs (AMD EPYC), summing to 2.8 min.", "r²SCAN single point, 3 runs (cell with vacuum): from 41 s (21 atoms, 117 k-points) to 76 s (24 atoms, 104 k-points) on 16 vCPUs (AMD EPYC), summing to 2.8 min.", "r²SCAN single point, 5 runs: from 33 s (12 atoms, 169 k-points, cell with vacuum) to 2.7 min (6 atoms, 1,976 k-points) on 4 vCPUs (AMD EPYC), summing to 6.3 min.", "Together these used 2.5 vCPU-hours.", "These runs were for 4 cuts of its faces together."]}}